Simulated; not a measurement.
{"material": "Pm-3m BaNbO₃(110) on P6₃/mcm Hf₅Al₃N(10-10)", "family": "joints between two conductors", "design": {"substrate": "Hf5Al3N", "film": "BaNbO3", "fit": 1}, "method": "One abrupt interface between two stoichiometric slabs in vacuum, at 0 K, with the film strained to the substrate. Indices are on the axes of each space group's standard setting. Each crystal was relaxed beforehand in r²SCAN+rVV10 in VASP. The learned potential PET-MAD ranked its faces and endings, and with D3 chose the arrangement, and but for magnetic metals and some other magnets set the film's thinning and inner displacements and each slab's far face, which DFT holds as they are. r²SCAN+rVV10 in our DFT code (PAW, 480 eV, dipole correction) relaxed up to 6 Å on each side of the interface, and the same atoms of each slab alone, for up to three pairs of endings. The values are those of the pair with the highest work of separation less the cost of its two cuts, which is the potential's less what the bare slabs gain in DFT.", "check_against_measurements": {"summary": "The works were compared with published values for 30 pairs. The 6 pairs of solid elements, whose values rest on estimated surface energies, were 0.27 J/m² off (root mean square), but the 24 of a metal on a carbide, nitride or boride, mostly measured as liquid drops and then raised by 28% (the median by which the solid metals' calculated surface energies exceed their liquids' measured surface tensions), were 1.3 J/m² too high on average, and their differences hardly beat predicting none (1.15 against 1.26 J/m²). The work functions of 41 faces, nearly all of elements, were 0.31 eV off, and 0.11 eV too low on average. Works between other compounds, and the distance, are unchecked. About a fifth of the library was added after this comparison: most of its magnets, ordered alloys and semimetals, every crystal of over 24 atoms, and those with Pr, Nd or a noble gas.", "properties": {"work of separation": {"bar": "missed, with an error in a change of 1.18 J/m², against a bar of 0.45 and 1.44 for predicting no change", "least_change_taken_as_resolved": "1.45 J/m²"}, "contact potential": {"bar": "missed, with an error in a change of 0.41 eV, against a bar of 0.30 and 0.82 for predicting no change", "least_change_taken_as_resolved": "0.45 eV"}}}, "warnings": ["BaNbO₃ is taken to have no magnetic order, and so has no spin here, whether or not r²SCAN would give it a moment.", "Nothing tests how far the two crystals would react in time, or whether this interface could be grown. Other faces, endings or oxygen contents can give very different values."], "caution": "Some of these results are doubtful; see the notes after them.", "substrate": {"formula": "Hf5Al3N", "space_group": "P6_3/mcm", "lattice_lengths_A": [8.031, 8.031, 5.629], "face": "(10-10)", "cells_in_the_ending": 1, "outer_planes_before_relaxing": "Al₂, Hf₂ at 0.5 Å, Hf₂ at 1.2 Å, Hf₂Al₂N₂ at 2.8 Å", "on_the_relaxed_bare_face": "each element's outermost atom lies at a depth of 0.0 Å for Al, 0.6 Å for Hf and 2.9 Å for N", "bare_work_function_eV": 4.72}, "film": {"formula": "BaNbO3", "space_group": "Pm-3m", "lattice_lengths_A": [4.087, 4.087, 4.087], "face": "(110)", "cells_in_the_ending": 1, "outer_planes_before_relaxing": "O, BaNbO at 1.4 Å, O₂ at 2.9 Å (the cut goes through a plane of O₂, and leaves it partly filled, with O)", "on_the_relaxed_bare_face": "each element's outermost atom lies at a depth of 0.0 Å for O, 1.1 Å for Ba and 1.2 Å for Nb", "note": "The lattice lengths are the unstrained crystal's, and the bare levels the strained film's.", "bare_work_function_eV": 3.25}, "fit": "2 cells of BaNbO₃(110) on 1 of Hf₅Al₃N(10-10), with [1-10] along [0001], in 45.2 Å² and 76 atoms; the film is strained by −1.8% and −2.6% in the plane and +2.0% along its normal", "values": {"work_of_separation_J_per_m2": 1.93, "shortest_distance_across_A": 1.88, "contact_potential_eV": -1.47}, "standard_errors": {}, "definitions": {"work_of_separation_J_per_m2": "The energy to part the interface into two relaxed slabs, with the film still strained.", "shortest_distance_across_A": "The shortest distance between an atom of the substrate and one of the film.", "contact_potential_eV": "The film's work function less the substrate's, on the bare faces that join."}, "search": ["the learned potential PET-MAD, with D3's dispersion, relaxed 32 placings, and has a work of separation of 2.22 J/m² for this one", "Hf₅Al₃N ends, before relaxing and in one cell of its face, in Al₂, Hf₂ at 0.5 Å, Hf₂ at 1.2 Å, Hf₂Al₂N₂ at 2.8 Å", "BaNbO₃ ends, before relaxing and in one cell of its face, in O, BaNbO at 1.4 Å, O₂ at 2.9 Å (the cut goes through a plane of O₂, and leaves it partly filled, with O)"], "other_endings": [], "bonding": "shortest distance across 1.88 Å (O–Al, the film's atom first); contacts within 1.17 times their covalent radii and 0.7 Å of both atoms' shortest: O–Al 4.4 per nm² at 1.88–2.13 Å, O–Hf 13.3 per nm² at 2.14–2.43 Å, Nb–Al 2.2 per nm² at 2.70 Å, Ba–Al 2.2 per nm² at 3.30 Å, Ba–Hf 2.2 per nm² at 3.89 Å", "structure": {"cell_A": [[5.629, 0.0, 0.0], [0.0, 8.031, 0.0], [0.0, 0.0, 38.4]], "symbols": "Al Al Hf Hf Hf Hf Hf Hf Al Al N N Hf Hf Hf Hf Al Al Al Al Hf Hf Hf Hf Hf Hf Al Al N N Hf Hf Hf Hf Al Al O Ba Nb O O O Ba Nb O O O Ba Nb O O O Ba Nb O O O Ba Nb O O O Ba Nb O O O Ba Nb O O O Ba Nb O O", "substrate_atoms": 36, "positions_from_the_learned_potential_A": [[4.22, 5.57, 6.64], [1.41, 2.46, 6.64], [0.0, 0.0, 7.22], [2.82, 0.0, 7.22], [1.41, 4.93, 8.03], [4.22, 3.1, 8.03], [4.22, 5.83, 9.54], [1.41, 2.2, 9.54], [4.22, 0.77, 9.55], [1.41, 7.26, 9.55], [0.0, 4.01, 9.57], [2.82, 4.01, 9.57], [4.22, 3.11, 11.14], [1.41, 4.92, 11.14], [0.0, 0.0, 11.87], [2.81, 0.0, 11.87], [1.41, 2.39, 12.36], [4.22, 5.64, 12.36], [4.22, 1.62, 13.7], [1.41, 6.41, 13.7], [0.0, 4.02, 14.19], [2.81, 4.02, 14.19], [1.39, 0.92, 14.94], [4.24, 7.1, 14.91], [4.19, 1.82, 16.54], [1.44, 6.2, 16.46], [4.37, 4.75, 16.56], [1.29, 3.27, 16.54], [5.61, 0.01, 16.48], [2.8, 8.02, 16.47], [4.18, 7.1, 17.98], [1.41, 0.97, 18.11], [0.01, 3.78, 19.3], [2.79, 4.08, 18.74], [1.15, 6.47, 19.13], [4.12, 1.48, 19.31], [4.5, 5.38, 31.76], [0.25, 3.37, 30.66], [3.16, 5.38, 30.52], [2.97, 3.37, 30.47], [1.53, 5.38, 29.05], [4.32, 5.38, 28.92], [2.96, 3.37, 27.57], [0.17, 5.38, 27.56], [0.17, 3.37, 27.54], [4.39, 5.38, 26.07], [1.58, 5.38, 26.08], [0.16, 3.35, 24.6], [2.97, 5.38, 24.63], [3.0, 3.37, 24.65], [1.53, 5.35, 23.2], [4.34, 5.41, 23.15], [2.96, 3.33, 21.92], [0.1, 5.46, 21.7], [0.06, 3.42, 21.6], [1.73, 5.14, 20.3], [4.5, 1.36, 31.76], [0.25, 7.38, 30.66], [3.16, 1.36, 30.52], [2.97, 7.39, 30.47], [1.53, 1.36, 29.05], [4.32, 1.36, 28.92], [2.96, 7.38, 27.57], [0.17, 1.36, 27.56], [0.17, 7.39, 27.54], [4.39, 1.37, 26.07], [1.58, 1.36, 26.08], [0.17, 7.42, 24.58], [3.0, 1.36, 24.58], [2.98, 7.39, 24.62], [1.59, 1.38, 23.12], [4.41, 1.35, 23.1], [2.98, 7.39, 21.73], [0.15, 1.4, 21.44], [0.19, 7.4, 21.72], [1.66, 2.36, 19.76]], "relaxed_positions_A": [[4.22, 5.57, 6.64], [1.41, 2.46, 6.64], [0.0, 0.0, 7.22], [2.82, 0.0, 7.22], [1.41, 4.93, 8.03], [4.22, 3.1, 8.03], [4.22, 5.83, 9.54], [1.41, 2.2, 9.54], [4.22, 0.77, 9.55], [1.41, 7.26, 9.55], [0.0, 4.01, 9.57], [2.82, 4.01, 9.57], [4.22, 3.11, 11.14], [1.41, 4.92, 11.14], [0.0, 0.0, 11.87], [2.81, 0.0, 11.87], [1.41, 2.39, 12.36], [4.22, 5.64, 12.36], [4.22, 1.62, 13.7], [1.41, 6.41, 13.7], [0.0, 4.02, 14.19], [2.81, 4.02, 14.19], [1.4, 0.91, 14.94], [4.24, 7.1, 14.91], [4.2, 1.82, 16.52], [1.42, 6.23, 16.54], [4.37, 4.74, 16.55], [1.27, 3.3, 16.53], [5.62, 0.03, 16.53], [2.8, 8.02, 16.47], [4.17, 7.12, 17.97], [1.45, 0.97, 18.11], [0.03, 3.83, 19.22], [2.78, 4.08, 18.71], [0.97, 6.68, 19.48], [4.14, 1.5, 19.29], [4.68, 5.24, 31.77], [0.42, 3.23, 30.67], [3.34, 5.23, 30.53], [3.15, 3.23, 30.49], [1.7, 5.24, 29.06], [4.49, 5.24, 28.94], [3.13, 3.22, 27.59], [0.34, 5.24, 27.57], [0.34, 3.23, 27.56], [4.56, 5.24, 26.09], [1.75, 5.23, 26.09], [0.33, 3.17, 24.63], [3.14, 5.24, 24.68], [3.17, 3.22, 24.66], [1.7, 5.22, 23.23], [4.53, 5.28, 23.19], [3.12, 3.2, 21.93], [0.31, 5.26, 21.81], [0.19, 3.31, 21.56], [1.77, 5.17, 20.25], [4.68, 1.22, 31.77], [0.42, 7.24, 30.67], [3.34, 1.22, 30.53], [3.15, 7.24, 30.49], [1.7, 1.22, 29.06], [4.49, 1.22, 28.94], [3.13, 7.24, 27.59], [0.34, 1.22, 27.57], [0.34, 7.24, 27.56], [4.56, 1.22, 26.09], [1.75, 1.22, 26.09], [0.34, 7.31, 24.6], [3.16, 1.21, 24.57], [3.14, 7.25, 24.63], [1.74, 1.23, 23.08], [4.57, 1.16, 23.11], [3.24, 7.26, 21.75], [0.41, 1.28, 21.19], [0.45, 7.2, 21.47], [1.69, 2.39, 19.75]], "largest_force_eV_per_A": 0.07}, "notes_on_the_results": {"warnings": ["The joined cell has rearranged, moving an atom of O in BaNbO₃ by 1.3 Å, and another search could end elsewhere."]}, "run_times": ["structure search with the learned potential PET-MAD and D3 (76 atoms): 180 s on 16 vCPUs (AMD EPYC).", "r²SCAN+rVV10 relaxation of a slab in our DFT code, 3 runs (36 to 76 atoms): 62 to 336 s each on 16 vCPUs (Intel Xeon).", "r²SCAN+rVV10 single point of a slab in our DFT code, 3 runs (36 to 76 atoms): 46 to 322 s each on 16 vCPUs (Intel Xeon)."]}